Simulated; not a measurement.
{"formula": "Ca2In6Ga", "space_group": "Cmmm", "property": "electric field gradients and quadrupole couplings", "method": {"name": "r²SCAN", "program": "dft", "known_error": "In our tests on 74 crystals, 83 quadrupole couplings of various elements lay typically 10% from the measured ones, and within 25% four times in five, though small ones can be far off."}, "notes": ["The gradients are for atoms at rest. Vzz is the tensor's principal value of largest size. A coupling is the size of eQVzz/h, for the isotope's tabulated quadrupole moment Q (Stone, IAEA, INDC(NDS)-0833, 2021). A site's number counts its element's sites in the structure's order.", "Spin–orbit coupling is left out, which can move the gradients at and beside In. In our tests it moved some heavy elements' by next to nothing, and Bi's in Bi₂Se₃ by over half.", "At Ca, In1 and In2, a coarser mesh of k-points may change the gradient by up to a quarter, or by 0.04 × 10²¹ V/m² where it is small."], "caution": "Some of these results are doubtful; see the notes after them.", "values": {"sites": {"Ca": {"Vzz_1e21_V_per_m2": 0.19, "asymmetry": 0.57, "isotope": "43Ca", "quadrupole_coupling_size_MHz": 0.185, "highest_NQR_line_MHz": 0.038}, "In1": {"Vzz_1e21_V_per_m2": -9.67, "asymmetry": 0.85, "isotope": "115In", "quadrupole_coupling_size_MHz": 180, "highest_NQR_line_MHz": 28.2}, "In2": {"Vzz_1e21_V_per_m2": -9.49, "asymmetry": 0.85, "isotope": "115In", "quadrupole_coupling_size_MHz": 177, "highest_NQR_line_MHz": 27.7}, "Ga": {"Vzz_1e21_V_per_m2": 0.46, "asymmetry": 0.41, "Vzz_axis": "along c (towards a neighbouring Ga)", "isotope": "69Ga", "quadrupole_coupling_size_MHz": 1.88, "highest_NQR_line_MHz": 0.967}}}, "structure": {"cell": {"a": 8.756, "b": 15.085, "c": 3.551}, "sites": [["Ca", "4i", 0, 0.3331, 0], ["In", "4h", 0.3302, 0, 0.5], ["In", "8q", 0.1647, 0.1646, 0.5], ["Ga", "2a", 0, 0, 0]], "relaxed_in": "r²SCAN", "starting_structure": "a calculated one from the Alexandria database"}, "ground_state": {"method": "r²SCAN", "program": "dft", "energy_above_hull_meV_per_atom": 132, "magnetic_order": "none"}, "notes_on_the_results": {"notes": ["At Ga, a coarser mesh of k-points changes the gradient by 11%.", "By Löwdin's projections, Ga's p orbital along the axis of Vzz holds 0.47 electrons, and the two across it 0.47 each on average. These counts move charge from anions to cations, so they compare only between sites with like neighbours, and to about 0.03 electron. In our tests an imbalance of under 0.2 electron followed the gradient poorly.", "Where the asymmetry is near 1, Vzz's sign and axis say little.", "The remaining notes are on the crystal's structure and ground state.", "The crystal's structure is within 0.1 Å of space group P6/mmm."]}, "run_times": {"this_property": ["r²SCAN single point with electric field gradients, 2 runs (9 atoms): 8 s (780 k-points) and 16 s (1,632 k-points) on 16 vCPUs (AMD EPYC).", "r²SCAN single point (9 atoms, 420 k-points): 44 s on 4 vCPUs (Intel Xeon).", "Together these used 9.3 vCPU-minutes."]}}